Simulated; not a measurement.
{"formula": "Cu2Au3Al2", "space_group": "Immm", "property": "Mössbauer parameters", "of": {"nucleus": "197Au"}, "method": {"name": "r²SCAN", "program": "dft", "known_error": "Those of linear gold(I) were 11 to 38% too small, and those of square-planar gold(III) up to 1.9 mm/s off, most of all where the measured one is near zero."}, "notes": ["Spin–orbit coupling is left out, which can move the gradients at and beside Au. In our tests it moved some heavy elements' by next to nothing, and Bi's in Bi₂Se₃ by over half.", "Where the asymmetry is near 1, the signs and Vzz's axis say little."], "caution": "Some of these results are doubtful; see the notes after them.", "values": {"sites": {"Au1": {"isomer_shift_mm_per_s": null, "quadrupole_splitting_mm_per_s": 1.11, "Vzz_1e21_V_per_m2": 10.2, "asymmetry": 0.41, "Vzz_axis": "along c"}, "Au2": {"isomer_shift_mm_per_s": null, "quadrupole_splitting_mm_per_s": 0.84, "Vzz_1e21_V_per_m2": 6.93, "asymmetry": 0.94, "Vzz_axis": "along b"}}}, "structure": {"cell": {"a": 2.843, "b": 4.199, "c": 17.554}, "sites": [["Cu", "4i", 0, 0, 0.4328], ["Au", "2a", 0, 0, 0], ["Au", "4j", 0.5, 0, 0.3011], ["Al", "4j", 0.5, 0, 0.1412]], "relaxed_in": "r²SCAN", "starting_structure": "a calculated one from the Alexandria database"}, "ground_state": {"method": "r²SCAN", "program": "dft", "energy_above_hull_meV_per_atom": 91, "magnetic_order": "none"}, "notes_on_the_results": {"notes": ["The parameters are for atoms at rest. Velocities are for the γ ray of 77.3 keV. The splitting has the sign of eQVzz, for the ground level's tabulated quadrupole moment Q of +547 mb (Stone, IAEA, INDC(NDS)-0833, 2021). A site's number counts its element's sites in the structure's order.", "At Au1 the isomer shift comes out as +0.92 mm/s.", "At Au2 the isomer shift comes out as +1.34 mm/s.", "At Au2, a coarser mesh of k-points changes the quadrupole splitting by 0.04 mm/s.", "By Löwdin's projections in the DFT code, Au1's d orbitals hold 9.67 electrons, and dxy + dx²−y² − (dxz + dyz)/2 − dz² is +0.05, with z along the axis of Vzz; Au2's d orbitals hold 9.65 electrons, and dxy + dx²−y² − (dxz + dyz)/2 − dz² is +0.03, with z along the axis of Vzz. These counts move charge from anions to cations, so they compare only between sites with like neighbours, and to about 0.03 electron. A positive imbalance makes Vzz more positive, but uneven p orbitals, which aren't counted, often outweigh it.", "The isomer shift is against a source in Pt, from the density at the nucleus by a straight line that is fitted to the measured shifts of 12 sites. It misses those by nearly a fifth of their range, so the shift isn't given as a value."]}, "run_times": {"this_property": ["r²SCAN single point with electric field gradients (7 atoms, 4,096 k-points): 69 s on 4 vCPUs (Intel Xeon).", "r²SCAN single point with electric field gradients on a coarser k-mesh as a check (7 atoms, 1,875 k-points): 55 s on 4 vCPUs (Intel Xeon).", "r²SCAN single point (7 atoms, 960 k-points): 55 s on 4 vCPUs (Intel Xeon).", "Together these used 12 vCPU-minutes."]}}